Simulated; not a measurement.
{"formula": "Ag2SnSiS4", "space_group": "Pmn2_1", "property": "electric field gradients and quadrupole couplings", "method": {"name": "r²SCAN", "program": "dft", "known_error": "In our tests on 74 crystals, 83 quadrupole couplings of various elements lay typically 10% from the measured ones, and within 25% four times in five, though small ones can be far off."}, "notes": ["The gradients are for atoms at rest. Vzz is the tensor's principal value of largest size. A coupling is the size of eQVzz/h, for the isotope's tabulated quadrupole moment Q (Stone, IAEA, INDC(NDS)-0833, 2021). A site's number counts its element's sites in the structure's order.", "Spin–orbit coupling is left out, which can move the gradients at and beside Sn. In our tests it moved some heavy elements' by next to nothing, and Bi's in Bi₂Se₃ by over half.", "The remaining notes are on the crystal's structure and ground state.", "r²SCAN puts Cu's and Ag's filled d levels too high, so such a compound's gap is typically 0.6 to 1.1 eV too narrow, and can close."], "caution": "Some of these results are doubtful; see the notes after them.", "structure": {"cell": {"a": 9.064, "b": 6.502, "c": 6.184}, "sites": [["Ag", "4b", 0.2521, 0.2034, 0], ["Sn", "2a", 0, 0.2665, 0.4628], ["Si", "2a", 0, 0.6645, 1.0016], ["S", "2a", 0, 0.3521, 0.8879], ["S", "2a", 0, 0.6562, 0.3525], ["S", "4b", 0.1954, 0.8149, 0.9045]], "relaxed_in": "r²SCAN", "starting_structure": "a calculated one from the Alexandria database"}, "values": {"sites": {"Ag": {"Vzz_1e21_V_per_m2": -4.24, "asymmetry": 0.96}, "Sn": {"Vzz_1e21_V_per_m2": -11.1, "asymmetry": 0.0}, "Si": {"Vzz_1e21_V_per_m2": 1.29, "asymmetry": 0.88}, "S1": {"Vzz_1e21_V_per_m2": 7.82, "asymmetry": 0.28, "Vzz_axis": "at 16° to its shortest bond (to Si)", "isotope": "33S", "quadrupole_coupling_size_MHz": 13.1, "highest_NQR_line_MHz": 6.65}, "S2": {"Vzz_1e21_V_per_m2": 7.41, "asymmetry": 0.71, "Vzz_axis": "towards a neighbouring Si", "isotope": "33S", "quadrupole_coupling_size_MHz": 12.4, "highest_NQR_line_MHz": 6.72}, "S3": {"Vzz_1e21_V_per_m2": 10.2, "asymmetry": 0.15, "Vzz_axis": "towards a neighbouring Si", "isotope": "33S", "quadrupole_coupling_size_MHz": 17.1, "highest_NQR_line_MHz": 8.61}}}, "ground_state": {"method": "r²SCAN", "program": "dft", "energy_above_hull_meV_per_atom": 11, "magnetic_order": "none"}, "notes_on_the_results": {"notes": ["By Löwdin's projections, S1's p orbital along the axis of Vzz holds 1.37 electrons, and the two across it 1.68 each on average; S2's p orbital along the axis of Vzz holds 1.38 electrons, and the two across it 1.66 each on average; S3's p orbital along the axis of Vzz holds 1.35 electrons, and the two across it 1.72 each on average. These counts move charge from anions to cations, so they compare only between sites with like neighbours, and to about 0.03 electron. In our tests such counts followed large changes of a gradient, but not always those of about 10%.", "Where the asymmetry is near 1, Vzz's sign and axis say little."]}, "run_times": {"this_property": ["r²SCAN single point with electric field gradients (16 atoms, 96 k-points): 35 s on 4 vCPUs (AMD EPYC).", "r²SCAN single point (16 atoms, 96 k-points): 60 s on 4 vCPUs (AMD EPYC).", "Together these used 6.3 vCPU-minutes."]}}